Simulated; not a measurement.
{"formula": "Rb3U2O5F2", "space_group": "Cmcm", "property": "magnetic ordering temperature, exchange couplings and magnons", "method": {"name": "r²SCAN+U (U = 1 eV on uranium) fit to collinear orders' energies, with a classical Monte Carlo", "program": "The DFT code and UppASD 6.0.2", "known_error": "Our tests had too few crystals with such spins to give its error."}, "notes": ["These values belong to the calculated collinear order, which may well not be the real one, and another order would have others.", "The couplings are from the energies of collinear orders, with the relaxed crystal held. 23 runs were made, in cells of up to 48 atoms. The k-meshes have 10 to 25 points.", "The Curie–Weiss temperature is much rougher than an ordering temperature, and can have the wrong sign where couplings compete.", "With a U the couplings and magnons may still be too strong. Classical spins order too low, which can hide that in the temperature.", "An element's sites are numbered as they come in the structure.", "The remaining notes are on the crystal's structure and ground state.", "The ground state's moments on uranium are the spins alone, without the orbital moments that spin–orbit coupling brings. The real moments on uranium, and their order, may be quite different, or they may vanish.", "In our tests on UO₂, CeO₂ and CeF₃, the gap in r²SCAN+U was about 1 to 3 eV too narrow (against the measured gaps in Chen and Kaltsoyannis, J. Phys. Chem. C 126, 11426, 2022; Lukens et al., Chemical Science, 2023; and Itoh et al., Journal of Luminescence, 2009).", "With spin–orbit coupling a gap in r²SCAN+U is usually too narrow, so it needn't be nearer the real one than the gap without.", "r²SCAN+U can choose the wrong magnetic order, or give one to a crystal that really has none.", "With a U, an order of the f orbitals can distort a crystal far more than it really does."], "caution": "Some of these results are doubtful; see the notes after them.", "structure": {"cell": {"a": 6.164, "b": 23.587, "c": 6.142}, "sites": [["Rb", "4c", 0, 0.062, 0.25], ["Rb", "4c", 0, 0.2501, 0.25], ["Rb", "4c", 0, 0.4378, 0.25], ["U", "4c", 0, 0.6566, 0.25], ["U", "4c", 0, 0.8423, 0.25], ["O", "4c", 0, 0.7469, 0.25], ["O", "16h", 0.2437, 0.3482, 0.5049], ["F", "4c", 0, 0.5575, 0.25], ["F", "4c", 0, 0.9442, 0.25]], "relaxed_in": "r²SCAN+U (U = 1 eV on uranium)", "starting_structure": "a calculated one from the Alexandria database"}, "values": {"curie_temperature_K": null}, "ground_state": {"method": "r²SCAN+U", "program": "dft", "energy_above_hull_meV_per_atom": 45, "magnetic_order": "ferrimagnetic"}, "notes_on_the_results": {"notes": ["Because of the f moments of U, none of the figures below is given as a value.", "They are fitted to E = −Σ J e·e over pairs of unit vectors, so a positive J favours parallel spins. There are 15 couplings, out to 8.7 Å, which take in those of longer bonds. Of the couplings, 4 are too small to tell from none, and taken as none. The fit misses the energies by 0.01 meV per spin, where those energies span 9.7 meV per spin. The spins are U1 1.0 and U2 2.0 μB, by the orders' net moments. Spin–orbit coupling is left out, and the functional describes the f moments of U badly, so what follows may be far from the truth. One of the orders lies 2.3 meV per spin below the calculated order.", "The chief couplings in meV, each with the first atom's number of such neighbours and how their spins lie: U1–U2 −1.82 (4 at 4.35 Å, opposed), +2.44 (1 at 4.38 Å, opposed), −0.01 (2 at 7.54 Å, opposed); U1–U1 +0.02 (2 at 6.14 Å, parallel), −0.10 (2 at 6.16 Å, parallel), +0.01 (4 at 6.19 Å, parallel), −0.08 (4 at 8.70 Å, parallel); U2–U2 +0.17 (2 at 6.15 Å, parallel), +0.08 (4 at 6.15 Å, parallel), +0.02 (2 at 6.15 Å, parallel), +0.02 (4 at 8.70 Å, parallel).", "All of one atom's couplings add up to: U1 +4.42, U2 +5.61 meV. In such a sum each counts as positive where it favours this order. In the model, parallel spins lie 4.9 meV per spin above this order, with the structure held.", "Cooled in UppASD, the model ends in a spiral or canted state, 2.2 meV per spin below this order. That gain is 47.3% of the cooled state's energy. In that state the U1–U2 pairs at 4.38 Å that are opposed in this order have a mean cosine of +1.00, and the U2–U2 pairs at 6.15 Å that are parallel in this order have a mean cosine of 0.00.", "In a classical Monte Carlo (UppASD) the cooled state orders at 18 K, against 37 K in mean field. That state isn't the collinear order that was calculated. In one direction its order has next to no stiffness, since its layers or chains are hardly coupled or since couplings cancel, and a lone layer or chain of such spins never quite orders. So the Monte Carlo's figure is only an estimate: the temperature at which the order spreads across the finite sample that was simulated, or across one of its layers. Whether and where the real crystal orders would depend on its anisotropy and on quantum fluctuations, which are left out. The Curie–Weiss temperature is −13 K for these classical spins. In a ferrimagnet the Curie–Weiss temperature describes only the susceptibility far above the transition, and says little about the transition itself.", "With the same couplings, quantum spins that all had one S would have mean-field and Curie–Weiss temperatures (S + 1)/S times as large as these classical ones. But the model's moments differ in size, and if the real spins do too, no such factor holds.", "The remaining notes are on the crystal's structure and ground state.", "The crystal's relaxation began in space group I4/mmm with 12 atoms in the primitive cell, and didn't keep that symmetry.", "Against the structure on which the magnetic orders were first compared, the lowest one's relaxation shifts atoms by up to 0.07 Å."]}, "run_times": {"this_property": ["r²SCAN+U single point, 23 runs (spin-polarised): from 74 s (24 atoms, 25 k-points) to 17 min (48 atoms, 12 k-points) on 16 vCPUs (Intel Xeon), summing to 97 min.", "UppASD, classical Heisenberg Monte Carlo temperature scan with the model's ground state (4 spins and 38 couplings per cell, supercells of some thousands of spins): 2.2 min on 16 vCPUs (AMD EPYC).", "Together these used 26 vCPU-hours."]}}